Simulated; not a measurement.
{"formula": "Sr2Pd4Ga3Sn", "space_group": "P-4m2", "property": "electric field gradients and quadrupole couplings", "method": {"name": "r²SCAN", "program": "our DFT code", "known_error": "In our tests on 74 crystals, 83 quadrupole couplings of various elements lay typically 10% from the measured ones, and within 25% four times in five, though small ones can be far off."}, "notes": ["The gradients are for atoms at rest. Vzz is the tensor's principal value of largest size. A coupling is the size of eQVzz/h, for the isotope's tabulated quadrupole moment Q (Stone, IAEA, INDC(NDS)-0833, 2021). A site's number counts its element's sites in the structure's order.", "Spin–orbit coupling is left out, which can move the gradients at and beside Sn. In our tests it moved some heavy elements' by next to nothing, and Bi's in Bi₂Se₃ by over half."], "caution": "Some of these results are doubtful; see the notes after them.", "structure": {"cell": {"a": 4.478, "c": 10.334}, "sites": [["Sr", "2g", 0, 0.5, 0.24], ["Pd", "1a", 0, 0, 0], ["Pd", "1b", 0.5, 0.5, 0], ["Pd", "2g", 0, 0.5, 0.6396], ["Ga", "1c", 0.5, 0.5, 0.5], ["Ga", "2g", 0, 0.5, 0.8845], ["Sn", "1d", 0, 0, 0.5]], "relaxed_in": "r²SCAN", "starting_structure": "a calculated one from the Alexandria database"}, "values": {"sites": {"Sr": {"Vzz_1e21_V_per_m2": 1.28, "asymmetry": 0.18, "isotope": "87Sr", "quadrupole_coupling_size_MHz": 9.44, "highest_NQR_line_MHz": 1.57}, "Pd1": {"Vzz_1e21_V_per_m2": 8.28, "asymmetry": 0.0, "isotope": "105Pd", "quadrupole_coupling_size_MHz": 132, "highest_NQR_line_MHz": 39.6}, "Pd2": {"Vzz_1e21_V_per_m2": 8.07, "asymmetry": 0.0, "isotope": "105Pd", "quadrupole_coupling_size_MHz": 129, "highest_NQR_line_MHz": 38.6}, "Pd3": {"Vzz_1e21_V_per_m2": 3.46, "asymmetry": 0.33, "isotope": "105Pd", "quadrupole_coupling_size_MHz": 55.2, "highest_NQR_line_MHz": 16.2}, "Ga1": {"Vzz_1e21_V_per_m2": -2.15, "asymmetry": 0.0, "Vzz_axis": "along c", "isotope": "69Ga", "quadrupole_coupling_size_MHz": 8.91, "highest_NQR_line_MHz": 4.45}, "Ga2": {"Vzz_1e21_V_per_m2": -3.1, "asymmetry": 0.01, "Vzz_axis": "along c (towards a neighbouring Pd)", "isotope": "69Ga", "quadrupole_coupling_size_MHz": 12.8, "highest_NQR_line_MHz": 6.41}, "Sn": {"Vzz_1e21_V_per_m2": -11.0, "asymmetry": 0.0}}}, "ground_state": {"method": "r²SCAN", "program": "our DFT code", "energy_above_hull_meV_per_atom": 34, "magnetic_order": "none"}, "notes_on_the_results": {"notes": ["By Löwdin's projections, Ga1's p orbital along the axis of Vzz holds 0.77 electrons, and the two across it 0.68 each on average; Ga2's p orbital along the axis of Vzz holds 0.79 electrons, and the two across it 0.71 each on average. These counts move charge from anions to cations, so they compare only between sites with like neighbours, and to about 0.03 electron. In our tests an imbalance of under 0.2 electron followed the gradient poorly.", "The gradient at Pd1, Pd2 and Pd3 is what is left of large parts that cancel. In our repeats of gradients over 0.3 × 10²¹ V/m² that passed our other checks, our DFT code's and VASP's sizes differed by over a quarter at 3 of 36 sites of Pd and 12 of 55 of Pt.", "At Sr, Pd1, Pd2, Pd3 and Sn, a coarser mesh of k-points may change the gradient by up to a quarter, or by 0.04 × 10²¹ V/m² where it is small."]}, "run_times": {"this_property": ["Our DFT code, r²SCAN single point with electric field gradients (10 atoms, 1,960 k-points): 29 s on 16 vCPUs (AMD EPYC).", "Our DFT code, r²SCAN single point with electric field gradients (10 atoms, 864 k-points): 89 s on 4 vCPUs (Intel Xeon).", "Our DFT code, r²SCAN single point (10 atoms, 432 k-points): 71 s on 4 vCPUs (Intel Xeon).", "Together these used 18 vCPU-minutes."]}}